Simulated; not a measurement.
{"formula": "Cu2ZnSnSeS3", "space_group": "P1", "property": "dielectric response", "method": {"name": "r²SCAN perturbation theory, at 0 K", "program": "dft"}, "notes": ["In our tests on crystals that have gaps under 1.5 eV and no Pb or Bi, the electronic permittivity was up to 40% off.", "Our six compounds of Cu had electronic permittivities 15 to 38% too high.", "The indices and the reflectance, at normal incidence, hold well below the gap and above the vibrations, and the polarisability is by Clausius and Mossotti's relation. A single permittivity is a mean over directions, and the single index and the reflectance follow from the mean electronic permittivity. The principal indices are listed lowest first, and the birefringence is their spread.", "Tensors have x along a and y in the plane of a and b, and a Born tensor is that of the atom at its site's listed position, with a row for each direction of the field. An element's sites are numbered in the structure's order.", "The listed frequencies are harmonic, at Γ and transverse, with each degenerate set given once. Stability away from Γ wasn't calculated.", "The static permittivity is for a cell that keeps its shape, so it leaves out any part from a piezoelectric strain.", "The values leave out spin–orbit coupling.", "The remaining notes are on the crystal's structure and ground state.", "r²SCAN puts Cu's and Ag's filled d levels too high, so such a compound's gap is typically 0.6 to 1.1 eV too narrow, and can close."], "caution": "Some of these results are doubtful; see the notes after them.", "structure": {"cell": {"a": 5.484, "b": 5.479, "c": 6.722, "alpha": 114.16, "beta": 114.22, "gamma": 89.84}, "sites": [["Cu", "1a", 0, 0, 0], ["Cu", "1a", 0.2061, 0.736, 0.4715], ["Zn", "1a", 0.4732, 0.5179, 0.9916], ["Sn", "1a", 0.7311, 0.2601, 0.4845], ["Se", "1a", 0.5979, 0.1151, 0.7468], ["S", "1a", 0.1143, 0.6496, 0.7428], ["S", "1a", 0.3364, 0.3847, 0.2277], ["S", "1a", 0.8604, 0.8702, 0.2272]], "relaxed_in": "r²SCAN", "starting_structure": "a calculated one from the Materials Project"}, "values": {"static_permittivity": 12.7, "electronic_permittivity": 10.1, "ionic_permittivity": 2.59, "refractive_index": 3.18, "principal_refractive_indices": [3.147, 3.167, 3.216], "birefringence": 0.07, "reflectance_below_the_gap": 0.272, "electronic_polarisability_Å3_per_formula_unit": 29.6, "static_permittivity_tensor": [[12.4, -0.1, -0.1], [-0.1, 12.5, 0.1], [-0.1, 0.1, 13.1]], "electronic_permittivity_tensor": [[10.1, -0.1, -0.1], [-0.1, 10.1, 0.2], [-0.1, 0.2, 10.1]], "born_charges_e": [{"site": "Cu1", "mean": 0.85, "tensor": [[0.84, -0.42, 0], [0.3, 0.89, -0.1], [0.09, -0.08, 0.81]]}, {"site": "Cu2", "mean": 0.84, "tensor": [[0.77, 0.15, 0.02], [0, 0.79, 0.06], [0.07, 0.09, 0.96]]}, {"site": "Zn", "mean": 2.11, "tensor": [[2.01, -0.36, 0], [0.35, 2.05, -0.01], [-0.02, 0, 2.27]]}, {"site": "Sn", "mean": 3.15, "tensor": [[3.11, -0.04, 0.01], [0.04, 3.14, 0], [0, -0.03, 3.21]]}, {"site": "Se", "mean": -1.53, "tensor": [[-1.68, 0.01, 0.67], [-0.29, -1.3, 0.05], [0.56, -0.12, -1.61]]}, {"site": "S1", "mean": -1.84, "tensor": [[-2.0, -0.04, -0.82], [-0.4, -1.59, -0.13], [-0.8, 0.07, -1.93]]}, {"site": "S2", "mean": -1.81, "tensor": [[-1.53, 0.34, -0.05], [0.04, -2.04, 0.84], [0.15, 0.74, -1.86]]}, {"site": "S3", "mean": -1.77, "tensor": [[-1.52, 0.36, 0.17], [-0.04, -1.94, -0.73], [-0.05, -0.67, -1.85]]}], "infrared_active_frequencies_cm-1": [71, 75, 86, 92, 95, 99, 140, 151, 165, 173, 202, 223, 252, 256, 271, 286, 290, 304, 317, 320, 333], "permittivity_that_each_adds": [0.01, 0.0, 0.06, 0.0, 0.01, 0.0, 0.02, 0.0, 0.03, 0.23, 0.34, 0.31, 0.3, 0.23, 0.27, 0.11, 0.02, 0.13, 0.08, 0.21, 0.21], "other_optical_frequencies_cm-1": [], "highest_polar_longitudinal_frequency_cm-1": 347}, "ground_state": {"method": "r²SCAN", "program": "dft", "energy_above_hull_meV_per_atom": 13, "magnetic_order": "none"}, "notes_on_the_results": {"notes": ["The k-mesh may be coarse for the vibrations. It wasn't refined further, since a small error in their forces would change the static permittivity by under 4%.", "The least direct gap is only 0.37 eV in r²SCAN, whose gaps are usually too narrow, so the electronic permittivity and the figures that follow from it may be too large. In our tests r²SCAN's ε∞ was 7% above measurement in GaAs, but 29% in Cu₂O, whose band edge has d states.", "Of the 2.59 that the ions add to the mean permittivity, 0.34 comes from the vibration at 202 cm⁻¹ (kinetic energy 54% Se and 40% Zn), 0.31 from that at 223 cm⁻¹ (57% Se and 32% Sn) and 0.30 from that at 252 cm⁻¹ (73% S and 14% Cu). The lowest vibration that adds 0.1 or more is at 173 cm⁻¹ (66% Se and 30% Cu), and adds 0.23. The polar vibrations' mean frequency, weighted by what each adds and taken over inverse squares, is 238 cm⁻¹. That leaves out those under 140 cm⁻¹, which together add only 0.09.", "The lowest optical vibration's kinetic energy is 62% Cu and 11% Se, and the highest one's 84% S and 16% Sn."], "on_the_method": {"known_error": "In our tests against measurements, in r²SCAN, electronic permittivities over 5, in transition metals' compounds, were typically 16% too high (12 crystals), and static ones under 20 in those compounds were 13% off (10, mostly measured at room temperature)."}}, "run_times": {"this_property": ["r²SCAN DFPT Γ-point phonons, permittivity and Born charges with their ground state (8 atoms, 294 k-points, further k-points of its own for the field's response): 4.9 min on 16 vCPUs (AMD EPYC)."]}}